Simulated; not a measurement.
{"formula": "Am(BH4)2", "space_group": "Fdd2", "property": "band gap", "method": {"name": "HSE06, without phonons or spin–orbit coupling", "program": "our DFT code", "known_error": "We have no test on such magnets, and in our tests on four magnetic dioxides of actinides HSE06 missed the measured gap by 0.3 eV on average."}, "notes": ["With americium this gap may depend on the code: in our one test, of its diiodide, VASP's was 0.4 eV narrower than our DFT code's.", "Spin–orbit coupling, which is left out, splits the 5f bands of americium, and may change this gap markedly.", "HSE06 with spin–orbit coupling isn't set up here for magnets.", "The remaining notes are on the crystal's structure and ground state.", "Nearly all the compounds of Am from which the hull is built are copies of like elements' compounds, so a missing competing phase is likelier than usual.", "A partly filled 5f shell has several states in r²SCAN, and a calculation can end in one that is up to 0.1 eV per atom above the lowest, with another gap and another ranking of the magnetic orders. In our tests against measurement, r²SCAN bound trivalent americium too weakly, by about 0.8 eV for each Am atom, and tetravalent by 0.4. So it can make americium divalent where it really isn't.", "The ground state's moments on americium are the spins alone, without the orbital moments that spin–orbit coupling brings. In trivalent americium, the usual kind, the orbital moment cancels the spin, so americium may really have no moment.", "r²SCAN puts the filled 5f levels of americium too high and the empty ones too low, so the real gap may be much wider than r²SCAN's.", "The ground state's two gaps alone don't show whether spin–orbit coupling has inverted the bands.", "r²SCAN can choose the wrong magnetic order, or give one to a crystal that really has none."], "caution": "The crystal's structure or ground state is in some doubt; see the notes after the results.", "values": {"band_gap_eV": 1.83, "gap_type": "direct", "valence_top_at": "Γ", "conduction_bottom_at": "Γ", "least_direct_gap_eV": 1.83, "band_gap_with_spin_orbit_eV": null}, "structure": {"cell": {"a": 7.766, "b": 13.093, "c": 8.815}, "sites": [["Am", "8a", 0, 0, 0], ["B", "16b", 0.0105, 0.2302, 0.9896], ["H", "16b", -0.0026, 0.2025, 0.5844], ["H", "16b", 0.0328, 0.2671, 0.864], ["H", "16b", 0.1153, 0.4233, 0.2612], ["H", "16b", 0.1257, 0.0698, 0.2479]], "relaxed_in": "r²SCAN", "starting_structure": "a guess, made by putting other elements into another crystal's structure, with its cell estimated from like compounds, by learned potentials and a fit to DFT's volumes"}, "ground_state": {"method": "r²SCAN", "program": "our DFT code", "energy_above_hull_meV_per_atom": 0, "band_gap_eV": 0.7, "band_gap_with_spin_orbit_eV": 0.22, "magnetic_order": "ferromagnetic"}, "notes_on_the_results": {"notes": ["Both edges belong to the majority spin.", "The remaining notes are on the crystal's structure and ground state.", "The gap depends on the magnetic order: on the k-points of the final runs in r²SCAN, an order with opposed spins at +4.4 meV per Am has a gap about 0.3 eV wider than the given order's."]}, "run_times": {"this_property": ["Our DFT code, HSE06 single point with band energies (22 atoms, 32 k-points, bands at 1 k-point, spin-polarised): 2.0 min on 16 vCPUs (Intel Xeon).", "Our DFT code, PBEsol+U single point (22 atoms, 16 k-points, spin-polarised): 13 s on 4 vCPUs (Intel Xeon).", "Our DFT code, HSE06 single point (22 atoms, 32 k-points, spin-polarised): 63 s on 16 vCPUs (Intel Xeon).", "Together these used 50 vCPU-minutes."]}}